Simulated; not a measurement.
{"reaction": "Mn(Me-amd)2 → Mn(Me-amd) + Me-amd", "what": "Loss of Me-amd from bis(N,N'-dimethylacetamidinato)manganese as a radical, in the gas", "ligands": {"Me-amd": "N,N'-dimethylacetamidinato"}, "about": "Each species is calculated as one uncharged molecule in vacuum, in its lowest form found, whatever its form in a real solid, liquid or vapour. Molecules are chosen to fill series, and some have never been made.", "series": ["Loss of Me-amd from M(Me-amd)2 as a radical, in the gas", "Loss of X from MnX2 as a radical, in the gas"], "method": {"program": "The DFT code, in Gaussian basis sets, with all electrons and scalar relativity (X2C).", "structures": "Shapes, conformers and spins were searched with the learned potential OrbMol-v2. The lowest few of each spin were then relaxed in PBE0-D3(BJ), which also gave the harmonic vibrations. That used x2c-TZVPPall on C and H, and the energies' basis on other atoms.", "energies": "Single points on those structures, each with a search for lower electronic states, in x2c-TZVPPall (quadruple zeta from K on) with added diffuse functions, and with no counterpoise correction. Open shells are unrestricted, and so is a singlet where that lowers it. Each species has the spin that is lowest in ωB97M-V, which is the main method. ωB97M(2) is a double hybrid. Its second-order term can fail badly for a partly filled d shell, above all in the first row.", "CCSD(T)": "On restricted Hartree–Fock orbitals, in x2c-TZVPPall, plus MP2's change on going to x2c-QZVPPall with added diffuse functions. Hf to Hg instead have cc-pwCVTZ-PP and cc-pwCVQZ-PP, with core potentials. The valence is correlated, with any shells just under it, and the rest is frozen. It isn't extrapolated to a complete basis. Where CCSD(T)'s reference wasn't Hartree–Fock's lowest determinant, both runs of MP2 kept that reference, by maximum overlap. ", "thermal_terms": "An ideal gas at 1 bar, of rigid rotors with PBE0-D3(BJ)'s unscaled harmonic vibrations. The entropy of modes under about 100 cm⁻¹ is damped by Grimme's formula. Only one conformer counts, so entropies and free energies of floppy molecules are rough. All the methods share these terms, and the spin–orbit shift.", "charges_and_bond_orders": "Intrinsic charges and spin populations come from the DFT code's own form of intrinsic atomic orbitals, and bond orders are Wiberg–Mayer indices in similar orbitals.", "spin_orbit_coupling": "Only degenerate radicals' first-order lowering is counted, from their PBE0 orbitals, or for a free atom from the DFT code's built-in PBE atom."}, "check_against_measurements": "This reaction counts as unchecked, as the check had too few cases like it. On 30 measured transition metals' bond enthalpies (nearly all to F, Cl or methyl, and none of them to Zr or Hf), ωB97M-V is off by a mean of 18 kJ/mol (4.8%), and passes the marks that were set beforehand.", "check_of_the_search": "Of 139 random reactions that were searched again, with 2.5 times the effort and other random starts, 0 of 263 species and 2 of 32 saddles came out over 4 kJ/mol lower. The largest fall in a barrier was 41 kJ/mol (13%). The reaction enthalpies moved by a mean of 0.1 kJ/mol (0.04%). That leaves out 1 whose repeat hadn't ended.", "doubts": ["Some of these results are doubtful; see the notes after them."], "products_less_reactants": {"enthalpy_at_298_K_kJ_per_mol": {"ωB97M-V": 386.0, "PBE0-D3(BJ)": 364.9, "r²SCAN-D4": 355.5, "ωB97M(2)": 378.7, "CCSD(T)": 386.5}, "agreement": "The 5 values agree on its sign. They span 31 kJ/mol, or 8% of ωB97M-V's.", "its_parts_kJ_per_mol": {"ωB97M-V electronic energy": 396.3, "spin–orbit shift": 0.0, "PBE0-D3(BJ) zero-point energy": -9.2, "heating to 298 K": -1.1}, "PBE0-D3(BJ)_entropy_at_298_K_J_per_mol_K": 197, "ωB97M-V_Gibbs_energy_at_1_bar_kJ_per_mol": {"298 K": 327, "500 K": 285, "700 K": 243}, "D3(BJ)_dispersion's_part_of_PBE0's_value_kJ_per_mol": 12.9}, "the_broken_bond_in_PBE0-D3(BJ)": {"ligand": "Me-amd", "binds": "by 2 of its 2 possible donor atoms", "distances_Å": {"Mn–N": [2.104, 2.109]}, "sum_of_those_bonds'_orders": 0.62, "ligand's_intrinsic_charge_e": -0.64, "ligand's_Bader_charge_e": -0.71, "electronic_energy_to_part_the_unrelaxed_fragments_kJ_per_mol": 397, "their_relaxation_afterwards_kJ_per_mol": {"the rest": 0, "the ligand": -23}}, "ceilings_on_the_rate": {"method": "A rough ceiling, as no path was searched: the equilibrium constant, times the rate at which the two products would rejoin if every collision of hard spheres 5 Å across did so, and at most kT/h. A barrier to rejoining, a change of spin or the need to line up makes the real rate lower, perhaps by powers of ten. It's the forward rate alone, in the high-pressure limit, so a small molecule at a reactor's pressure can be far slower, and a surface far faster. The rates aren't checked against measurements, and an error of 10 kJ/mol changes one 8-fold at 300 °C. The methods share their entropies, whose error can be tenfold too, and isn't in the spread.", "200 °C": {"log10_of_the_rate_per_s": {"ωB97M-V": -22.4, "PBE0-D3(BJ)": -20.0, "r²SCAN-D4": -19.0, "ωB97M(2)": -21.6, "CCSD(T)": -22.4}, "spread_across_methods_in_powers_of_ten": 3.4, "in_ωB97M-V": {"set_by": "the products' parting", "ΔH_kJ_per_mol": 384, "log10_of_the_prefactor_of_exp(−ΔH/RT)_per_s": 20.0}}, "300 °C": {"log10_of_the_rate_per_s": {"ωB97M-V": -14.9, "PBE0-D3(BJ)": -13.0, "r²SCAN-D4": -12.1, "ωB97M(2)": -14.2, "CCSD(T)": -14.9}, "spread_across_methods_in_powers_of_ten": 2.8, "in_ωB97M-V": {"set_by": "the products' parting", "ΔH_kJ_per_mol": 383, "log10_of_the_prefactor_of_exp(−ΔH/RT)_per_s": 20.0}}, "400 °C": {"log10_of_the_rate_per_s": {"ωB97M-V": -9.7, "PBE0-D3(BJ)": -8.0, "r²SCAN-D4": -7.3, "ωB97M(2)": -9.1, "CCSD(T)": -9.7}, "spread_across_methods_in_powers_of_ten": 2.4, "in_ωB97M-V": {"set_by": "the products' parting", "ΔH_kJ_per_mol": 382, "log10_of_the_prefactor_of_exp(−ΔH/RT)_per_s": 20.0}}}, "species": [{"species": "Mn(Me-amd)2", "name": "bis(N,N'-dimethylacetamidinato)manganese", "formula": "C8H18MnN4", "spin": "sextet", "⟨S²⟩_in_ωB97M-V": 8.755, "spins_tried": ["doublet", "quartet", "sextet"], "starts_relaxed": {"by the learned potential": 46, "by DFT, until clearly higher": 4}, "in_PBE0-D3(BJ)": {"bonds_to_the_centre": [{"ligand": "Me-amd", "count": 2, "binds": "by 2 of its 2 possible donor atoms", "distances_Å": {"Mn–N": [2.104, 2.109]}, "sum_of_those_bonds'_orders": 0.62, "ligand's_intrinsic_charge_e": -0.64}], "angles_degrees": {"N–Mn–N": [64, 136, 137]}, "centre's_charge_e": {"intrinsic": 1.29, "Bader": 1.41}, "centre's_intrinsic_spin_population": 4.76, "dipole_moment_D": 0.01, "highest_filled_level_eV": -5.26, "orbital_gap_eV": 4.85, "zero_point_energy_kJ_per_mol": 685.8, "entropy_at_298_K_J_per_mol_K": 581, "strongest_harmonic_infrared_bands_[cm⁻¹,km/mol]": [[404, 129], [1259, 180], [1432, 318], [1589, 980], [2979, 474]], "atoms_Å": "Mn 0.000 0.000 0.000; C -1.887 -2.755 0.653; N -1.442 -1.391 0.642; C -2.123 -0.441 1.268; C -3.387 -0.736 2.014; N -1.582 0.763 1.167; C -2.170 1.922 1.777; H -1.937 -3.183 1.663; H -2.877 -2.887 0.196; H -1.188 -3.365 0.081; H -3.814 0.154 2.469; H -4.126 -1.173 1.338; H -3.198 -1.474 2.796; H -2.236 1.848 2.870; H -3.176 2.145 1.398; H -1.549 2.791 1.556; C 0.725 0.836 -3.215; N 0.916 0.512 -1.829; C 2.117 0.457 -1.273; C 3.396 0.721 -2.006; N 2.100 0.139 0.014; C 3.314 0.036 0.770; H 1.208 0.122 -3.895; H 1.087 1.839 -3.477; H -0.341 0.815 -3.439; H 4.036 -0.163 -1.971; H 3.228 0.989 -3.046; H 3.946 1.530 -1.519; H 3.075 -0.243 1.796; H 3.874 0.980 0.815; H 3.999 -0.729 0.380"}}, {"species": "Mn(Me-amd)", "name": "(N,N'-dimethylacetamidinato)manganese", "formula": "C4H9MnN2", "spin": "septet", "⟨S²⟩_in_ωB97M-V": 12.003, "spins_tried": ["singlet", "triplet", "quintet", "septet"], "electronic_energies_of_other_low_spins_over_this_one_kJ_per_mol": {"broken-symmetry quintet (a mixture of spins, with ⟨S²⟩ = 6.85 in ωB97M-V)": {"ωB97M-V": 30.2, "PBE0-D3(BJ)": 62.3, "r²SCAN-D4": 72.0, "ωB97M(2)": 62.3}}, "starts_relaxed": {"by the learned potential": 48, "by DFT, until clearly higher": 4}, "in_PBE0-D3(BJ)": {"bonds_to_the_centre": [{"ligand": "Me-amd", "count": 1, "binds": "by 2 of its 2 possible donor atoms", "distances_Å": {"Mn–N": [2.109, 2.114]}, "sum_of_those_bonds'_orders": 0.61, "ligand's_intrinsic_charge_e": -0.72}], "angles_degrees": {"N–Mn–N": [63]}, "centre's_charge_e": {"intrinsic": 0.72, "Bader": 0.68}, "centre's_intrinsic_spin_population": 5.71, "dipole_moment_D": 2.93, "highest_filled_level_eV": -4.3, "orbital_gap_eV": 3.21, "zero_point_energy_kJ_per_mol": 342.5, "entropy_at_298_K_J_per_mol_K": 416, "strongest_harmonic_infrared_bands_[cm⁻¹,km/mol]": [[1259, 102], [1432, 140], [1542, 72], [1580, 350], [2988, 223]], "atoms_Å": "Mn 0.000 0.000 0.000; C -0.455 3.017 1.502; N 0.174 1.970 0.748; C 1.381 2.095 0.217; C 2.228 3.324 0.334; N 1.791 1.021 -0.443; C 3.074 0.976 -1.083; H -0.615 3.931 0.916; H 0.106 3.293 2.403; H -1.436 2.673 1.830; H 2.448 3.718 -0.661; H 1.746 4.102 0.920; H 3.185 3.074 0.796; H 3.197 0.008 -1.569; H 3.908 1.092 -0.378; H 3.193 1.744 -1.859"}}, {"species": "Me-amd", "name": "the neutral radical of the N,N'-dimethylacetamidinato ligand", "formula": "C4H9N2", "smiles": "C[N]C(C)=NC", "spin": "doublet", "⟨S²⟩_in_ωB97M-V": 0.786}], "notes_on_the_results": {"doubts": ["The DFT code warned of Me-amd in CCSD(T) (reference not lowest), so that method's value is less sure."]}, "run_times": ["search over shapes, conformers and spins, with the learned potential OrbMol-v2, 3 runs (15 to 31 atoms): 47 to 316 s each on 4 vCPUs (AMD EPYC, Intel Xeon).", "PBE0-D3(BJ) relaxations and vibrations, in the DFT code (31 atoms): 1,337 s on 16 vCPUs (AMD EPYC).", "single points in four functionals, with PBE0's charges and bond orders, in the DFT code (31 atoms): 217 s on 16 vCPUs (AMD EPYC).", "PBE0-D3(BJ) relaxations and vibrations, in the DFT code (16 atoms): 791 s on 8 vCPUs (AMD EPYC).", "single points in four functionals, with PBE0's charges and bond orders, in the DFT code, 2 runs (16 atoms): 233 to 464 s each on 8 vCPUs (AMD EPYC).", "PBE0-D3(BJ) relaxations and vibrations, in the DFT code (15 atoms): 69 s on 4 vCPUs (AMD EPYC).", "single points in four functionals, with PBE0's charges and bond orders, in the DFT code (15 atoms): 68 s on 4 vCPUs (AMD EPYC).", "CCSD(T) in a triple-zeta basis, and MP2 in a quadruple-zeta one, in the DFT code (31 atoms): 230 s on one H200.", "CCSD(T) in a triple-zeta basis, and MP2 in a quadruple-zeta one, in the DFT code, in which at least one calculation stopped for want of memory (16 atoms): 135 s on 16 vCPUs (AMD EPYC).", "CCSD(T) in a triple-zeta basis, and MP2 in a quadruple-zeta one, in the DFT code (16 atoms): 868 s on 32 vCPUs (AMD EPYC).", "CCSD(T) in a triple-zeta basis, and MP2 in a quadruple-zeta one, in the DFT code, 2 runs (15 atoms): 464 to 522 s each on 16 vCPUs (AMD EPYC).", "PBE0-D3(BJ) single points of the two unrelaxed fragments, in the DFT code (16 atoms): 13 s on 8 vCPUs (AMD EPYC)."]}